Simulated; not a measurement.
{"formula": "NH4AgMoS4", "space_group": "I-4", "property": "phonon spectrum", "method": {"name": "harmonic phonons by finite displacements in r²SCAN+rVV10", "program": "Our DFT code for the forces and phonopy 4.13 for the dynamical matrices, with our own scripts for the force constants, their interpolation and the sums", "known_error": "In our tests of r²SCAN, 11 of 136 crystals with a measured structure had an imaginary mode, and in 7 crystals whose lowest mode was at 20i to 73i cm⁻¹, VASP's lay within 9 cm⁻¹ of it. Those tests had phonopy's usual interpolation, and not this one, which hasn't been tested against measurement. It's least sure for the softest sound waves, which it can make too stiff or too soft, above all in layers, chains or molecules."}, "notes": ["The force constants are from frozen waves at 4 distinct wavevectors, on a superlattice that is at least 11 Å across.", "The LO–TO splitting is from Born charges and ε∞ found by perturbation theory in our DFT code with r²SCAN.", "The optical frequencies at Γ are without the shift of the longitudinal modes.", "The zone's boundary is listed only where a wave doubles the cell.", "A negative frequency is an imaginary one.", "Wavevectors q are in the reciprocal axes of the conventional cell. After ≡ comes the shortest equivalent one.", "The remaining notes are on the crystal's structure and ground state.", "r²SCAN+rVV10 puts Cu's and Ag's filled d levels too high, so such a compound's gap is typically 0.6 to 1.1 eV too narrow, and can close."], "caution": "Some of these results are doubtful; see the notes after them.", "values": {"has_imaginary_modes": true, "most_imaginary_frequency_cm-1": -166, "most_imaginary_at": "q = (1/2, 0, 1/2)", "highest_frequency_cm-1": 3373, "optical_frequencies_at_gamma_cm-1": [-164, -164, 46, 61, 61, 94, 153, 153, 157, 182, 182, 183, 208, 208, 235, 249, 269, 449, 451, 456, 456, 1375, 1431, 1431, 1635, 1693, 3279, 3352, 3362, 3362], "highest_longitudinal_frequency_at_gamma_cm-1": 3373, "frequencies_at_zone_boundary_cm-1": {"q = (1/2, 0, 1/2)": [-166, -163, 31, 35, 48, 56, 75, 87, 118, 130, 152, 161, 171, 180, 189, 205, 206, 235, 247, 278, 447, 461, 464, 470, 1376, 1432, 1433, 1636, 1693, 3278, 3353, 3362, 3364], "q = (1/2, 1/2, 0)": [-166, -161, 14, 37, 44, 47, 71, 75, 85, 148, 161, 161, 171, 187, 197, 199, 207, 236, 252, 270, 448, 455, 459, 473, 1375, 1432, 1438, 1637, 1694, 3278, 3352, 3361, 3372], "q = (0, 0, 1) ≡ (1, 0, 0)": [-165, -165, 40, 46, 46, 49, 78, 78, 79, 148, 148, 162, 177, 177, 184, 202, 202, 232, 256, 270, 446, 459, 472, 472, 1378, 1432, 1432, 1639, 1698, 3280, 3356, 3363, 3363]}, "dispersion_cm-1": {"(ζ, 0, 0)": {"ζ = 0": [-164, -155, 0, 0, 0, 46, 61, 62, 94, 153, 157, 162, 182, 183, 192, 208, 212, 235, 249, 269, 449, 451, 456, 473, 1375, 1431, 1437, 1635, 1693, 3279, 3352, 3362, 3373], "ζ = 1/2*": [-165, -161, 31, 35, 39, 46, 65, 79, 83, 154, 158, 164, 167, 180, 195, 203, 206, 235, 252, 270, 448, 456, 462, 472, 1376, 1432, 1436, 1637, 1695, 3279, 3353, 3363, 3369], "ζ = 5/6*": [-165, -165, 39, 45, 46, 47, 71, 78, 84, 149, 150, 161, 173, 178, 188, 202, 203, 233, 255, 270, 446, 459, 471, 472, 1378, 1432, 1433, 1639, 1697, 3279, 3356, 3363, 3364], "ζ = 1": [-165, -165, 40, 46, 46, 49, 78, 78, 79, 148, 148, 162, 177, 177, 184, 202, 202, 232, 256, 270, 446, 459, 472, 472, 1378, 1432, 1432, 1639, 1698, 3280, 3356, 3363, 3363]}, "(ζ, ζ, 0)": {"ζ = 0": [-164, -155, 0, 0, 0, 46, 61, 62, 94, 153, 157, 162, 182, 183, 192, 208, 212, 235, 249, 269, 449, 451, 456, 473, 1375, 1431, 1437, 1635, 1693, 3279, 3352, 3362, 3373], "ζ = 1/4*": [-165, -158, 8, 26, 38, 47, 65, 71, 86, 151, 159, 161, 174, 188, 192, 206, 208, 235, 251, 270, 449, 455, 456, 473, 1375, 1431, 1438, 1636, 1693, 3279, 3352, 3362, 3372], "ζ = 1/2": [-166, -161, 14, 37, 44, 47, 71, 75, 85, 148, 161, 161, 171, 187, 197, 199, 207, 236, 252, 270, 448, 455, 459, 473, 1375, 1432, 1438, 1637, 1694, 3278, 3352, 3361, 3372]}, "(0, 0, ζ)": {"ζ = 0": [-164, -164, 0, 0, 0, 61, 61, 65, 94, 153, 153, 159, 182, 182, 183, 208, 208, 235, 249, 270, 449, 456, 456, 473, 1376, 1431, 1431, 1635, 1693, 3279, 3356, 3362, 3362], "ζ = 1/2*": [-166, -166, 36, 36, 53, 57, 57, 95, 118, 130, 154, 154, 179, 179, 179, 207, 207, 236, 247, 278, 447, 465, 465, 467, 1377, 1432, 1432, 1636, 1694, 3279, 3355, 3362, 3362], "ζ = 2/3*": [-166, -166, 39, 39, 47, 67, 67, 89, 96, 148, 152, 152, 178, 178, 180, 205, 205, 235, 249, 277, 445, 464, 468, 468, 1377, 1432, 1432, 1637, 1695, 3279, 3355, 3363, 3363], "ζ = 1": [-165, -165, 40, 46, 46, 49, 78, 78, 79, 148, 148, 162, 177, 177, 184, 202, 202, 232, 256, 270, 446, 459, 472, 472, 1378, 1432, 1432, 1639, 1698, 3280, 3356, 3363, 3363]}}, "density_of_states": {"bin_width_cm-1": 200, "percent_of_modes": [39, 15, 12, 0, 0, 0, 3, 6, 6, 0, 0, 0, 0, 0, 0, 0, 12], "percent_imaginary": 6.1}, "mean_frequency_cm-1": null, "zero_point_energy_meV_per_atom": null, "vibrational_entropy_J_per_K_mol_atoms": null, "isochoric_heat_capacity_J_per_K_mol_atoms": null}, "structure": {"cell": {"a": 7.889, "c": 5.778}, "sites": [["Ag", "2a", 0, 0, 0], ["Mo", "2b", 0, 0, 0.5], ["N", "2c", 0, 0.5, 0.25], ["H", "8g", 0.0444, 0.4022, 0.3506], ["S", "8g", 0.121, 0.7976, 0.7069]], "relaxed_in": "r²SCAN+rVV10", "starting_structure": "a calculated one from the Materials Project"}, "ground_state": {"method": "r²SCAN+rVV10", "program": "our DFT code", "energy_above_hull_meV_per_atom": 56, "magnetic_order": "none"}, "notes_on_the_results": {"notes": ["For the interpolation, each force constant, apart from the dipoles' part, which is summed by Ewald's method, is shared among its pair's periodic images, with weights that fall as the seventh power of their distance, and the shares are then adjusted to meet Born and Huang's conditions of rotational invariance and zero stress. That leaves the modes at the superlattice's own wavevectors as they were calculated.", "There are imaginary modes at 4 of the 4 wavevectors that were calculated. The lowest calculated mode is 166i cm⁻¹ at q = (1/2, 0, 1/2). It has 96% of its kinetic energy on H. H moves furthest. So the crystal would distort at 0 K, unless zero-point motion prevents it. Heat can make such a structure stable, which harmonic phonons can't show.", "The sums over the modes don't count as values, since they need every mode to be real. With every imaginary mode, which is 6.1% of all, taken as a real one of the same size, the sums over the zone give a mean frequency of 778 cm⁻¹, a zero-point energy of 144.8 meV per atom, and at 298 K an entropy of 24.7 and a heat capacity of 16.6 J/(K·mol of atoms). The lowest gap in the spectrum runs from 119 to 129 cm⁻¹.", "The dispersion's lines are in the reciprocal axes of the conventional cell, and run from Γ up to the wave that doubles the primitive cell. A point with * is interpolated, which is least sure for the lowest branches, and can make a real mode imaginary, or an imaginary one real. At ζ = 0 the longitudinal modes have their shift for that direction."]}, "run_times": {"this_property": ["Our DFT code, r²SCAN+rVV10 single point, 78 runs: from 7 s (11 atoms, 128 k-points) to 15 s (22 atoms, 64 k-points) on 16 vCPUs (AMD EPYC), summing to 15 min.", "Our DFT code, r²SCAN DFPT permittivity and Born charges with their ground state (11 atoms, 96 k-points, further k-points of its own for the field's response): 10 s on 16 vCPUs (AMD EPYC).", "phonopy, phonon spectrum and thermal properties from given force constants (11 atoms): 7 s on 4 vCPUs (AMD EPYC).", "phonopy, phonon spectrum and thermal properties from given force constants (11 atoms): 40 s on 1 vCPU (Intel Xeon).", "phonopy, phonon density of states from given force constants (11 atoms): 17 s on 1 vCPU (Intel Xeon).", "phonopy, phonon dispersion from given force constants (11 atoms): 1 s on 1 vCPU (Intel Xeon).", "Together these used 4.0 vCPU-hours."]}}